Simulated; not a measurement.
{"formula": "Sr2CoScO6", "space_group": "C2/m", "property": "optical response and colour of a metal", "method": {"name": "r²SCAN+U (U = 2.3 eV on Co)", "program": "dft", "known_error": "In our tests on 21 metals, its reflectance near 633 nm missed the measured one by 4 percentage points in the median, but by 19 to 28 in copper, TiN and AuAl₂, and in an earlier test by 38 in VN."}, "notes": ["The spectrum is that of independent particles, without local fields or spin–orbit coupling. The free electrons' damping isn't calculated, but taken as 0.1 eV. The transitions between bands are smeared by 0.1 eV, and their lifetimes, which would smooth peaks and dips, are left out.", "A reflectance is a flat surface's at normal incidence, and the colour is that of its mirror reflection in daylight. They and ε are means over polarisations. The film is free-standing and has that mean ε, and the sunlight is AM1.5G. The sphere is far smaller than the wavelength, and a value for a range is a mean over photon energy.", "These are the figures of the magnetic order that is given, and can change much with that order. The plasma energy and colour can be far off if the moments are false.", "The remaining notes are on the crystal's structure and ground state.", "r²SCAN+U can choose the wrong magnetic order, or give one to a crystal that really has none.", "With a U, an order of the d orbitals can distort a crystal far more than it really does."], "caution": "Some of these results are doubtful; see the notes after them.", "values": {"unscreened_plasma_energy_of_free_electrons_eV": null, "lowest_plasmon_eV": null, "interband_onset_eV": null, "reflectance_percent": {"450 nm": 18, "550 nm": 26, "633 nm": 26, "650 nm": 26}, "permittivity_at_633_nm": {"ε1": 6.3, "ε2": 5.2}, "interband_ε2": {"0.5 eV": 3.3, "0.75 eV": 2.1, "1 eV": 3.4, "1.25 eV": 4.2, "1.5 eV": 3.8, "2 eV": 5.4, "3 eV": 3.2, "5 eV": 2.8}, "colour_CIELAB": {"L*": 57, "a*": -3, "b*": 11, "C*": 11}, "sunlight_absorbed_by_an_opaque_piece_percent": 77, "daylight_through_a_10_nm_film_percent": 58, "absorption_of_a_small_sphere_in_water_um2_per_um3": {"400 to 700 nm": 15, "700 to 1350 nm": 5.8}, "mean_interband_ε2_from_800_to_2500_nm": 3.3}, "structure": {"cell": {"a": 9.575, "b": 5.515, "c": 9.579, "beta": 109.6}, "sites": [["Sr", "4i", 0.1255, 0, 0.3728], ["Sr", "4i", 0.3752, 0, 0.1231], ["Co", "2a", 0, 0, 0], ["Co", "2d", 0, 0.5, 0.5], ["Sc", "4i", 0.2511, 0, 0.7528], ["O", "4i", 0.1172, 0, 0.8795], ["O", "4i", 0.3792, 0, 0.6169], ["O", "8j", 0.1168, 0.2652, 0.618], ["O", "8j", 0.1197, 0.2381, 0.1192]], "relaxed_in": "r²SCAN+U (U = 2.3 eV on Co)", "starting_structure": "a calculated one from the Alexandria database"}, "ground_state": {"method": "r²SCAN+U", "program": "dft", "energy_above_hull_meV_per_atom": 46, "magnetic_order": "ferromagnetic", "kind_of_order_is_decided_in_this_method": false}, "notes_on_the_results": {"notes": ["In this method it is a semimetal, whose few free carriers depend on how the Fermi level is smeared. Their plasma energy comes out about 1.4 eV (1.5 along b, 1.5 at 4° from a and 1.3 nearly perpendicular to the ab plane), which is too rough to count as a value, and the plasmon gets none either.", "Up to 8 eV, the mean ε₂ of the transitions between bands has local peaks of 4.4 at 1.3 eV, 5.4 at 2.2 eV, 3.6 at 4.7 eV and 5.0 at 6.2 eV. It is already over 1 at 0.3 eV, the lowest energy that is looked at, so no onset is given.", "At 633 nm, depending on the polarisation, the reflectance runs from 25 to 27%, a contrast of 2 points.", "Between 0.5 and 5 eV, a small sphere of it in water absorbs with its most prominent peak at 4.96 eV, where its cross-section for each volume is 35 μm² per μm³ and ε is 1.8 + 2.8i for the polarisation that absorbs most. The sphere's plasmon needs ε₁ near −3.5 and a small ε₂.", "The remaining notes are on the crystal's structure and ground state.", "The crystal's structure is within 0.1 Å of space group Fm-3m.", "The crystal's relaxation began in space group Fm-3m with 10 atoms in the primitive cell, and didn't keep that symmetry.", "The magnetic order is undecided, since an order that lay near or below parallel spins in rougher runs has no final run on this structure.", "The crystal comes out as a metal with its U, which suits insulators: a U favours moments, and an order of charges or orbitals that would open a gap can be missed."]}, "run_times": {"this_property": ["r²SCAN+U single point with independent-particle optics (20 atoms, 405 k-points, 203 bands, k·p interpolation between the k-points, spin-polarised): 3.0 min on 16 vCPUs (AMD EPYC)."]}}